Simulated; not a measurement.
{"material": "amorphous Sn₅₇Zn₄₃ oxide", "nominal_atomic_percent": {"O": 61.09, "Sn": 22.18, "Zn": 16.73}, "how_its_cells_were_made": "The learned potential PET-MAD-S 1.6 cooled 6 melts of about 99 atoms (starting temperature 3200 to 3600 K) at 70 to 220 K/ps, with its pressure corrected to DFT's, to 45% of their starting temperature, and then to 300 K in a few ps. VASP, in r²SCAN+rVV10 without spin, then relaxed each glass's atoms and volume at 0 K. Springs kept the hot anions from pairing. So fast a quench leaves more disorder than a real glass has, and the composition may really crystallise or unmix.", "cell": "Number 5 of 6. One cell's values scatter about the glass's.", "atoms_in_the_cell": {"O": 60, "Sn": 22, "Zn": 16}, "structure": {"method": "A learned potential's quench, last relaxed in r²SCAN+rVV10 by our DFT code.", "cubic_cell_side_angstrom": 10.585, "positions_angstrom": {"O": [[2.22, 7.13, 3.55], [9.82, 2.44, 8.05], [7.75, 10.21, 1.32], [1.97, 10.1, 3.57], [1.5, 5.94, 9.39], [9.82, 1.24, 0.07], [4.03, 6.41, 10.11], [9.89, 8.19, 3.08], [9.17, 8.52, 5.99], [9.42, 6.55, 1.0], [1.88, 5.36, 1.72], [10.53, 2.89, 5.16], [9.66, 10.12, 8.47], [4.12, 3.87, 9.33], [7.94, 6.71, 8.82], [9.32, 4.34, 10.15], [6.06, 5.01, 7.39], [4.54, 7.1, 2.27], [6.71, 8.03, 0.51], [6.78, 4.86, 10.49], [6.3, 7.92, 6.69], [1.75, 3.11, 0.05], [7.72, 2.98, 1.78], [5.61, 1.48, 0.45], [6.64, 1.22, 3.26], [1.6, 8.52, 5.91], [4.54, 9.27, 9.7], [3.17, 6.31, 7.04], [10.39, 7.32, 7.86], [4.61, 3.3, 6.14], [4.68, 0.77, 5.01], [9.03, 5.05, 7.12], [0.87, 2.06, 2.49], [1.86, 3.96, 7.33], [2.21, 1.53, 5.39], [7.13, 8.78, 3.57], [5.37, 3.67, 3.76], [7.4, 0.73, 6.43], [3.85, 1.92, 2.54], [0.35, 5.86, 5.47], [7.02, 5.96, 2.27], [4.91, 6.04, 4.77], [9.27, 0.57, 3.59], [4.3, 8.8, 4.36], [1.51, 0.93, 8.22], [9.95, 8.77, 0.19], [9.73, 4.68, 3.05], [7.21, 2.69, 8.66], [6.9, 10.39, 9.04], [7.72, 6.03, 5.08], [2.28, 0.24, 0.07], [7.79, 3.38, 5.18], [4.47, 4.51, 1.46], [1.96, 8.26, 1.04], [0.0, 0.36, 5.97], [4.72, 9.85, 1.92], [2.55, 4.12, 4.09], [1.62, 9.06, 8.81], [4.01, 9.55, 7.08], [4.42, 1.39, 8.21]], "Sn": [[8.12, 7.05, 6.86], [3.19, 10.52, 8.75], [3.53, 5.58, 3.16], [6.2, 4.54, 5.4], [0.41, 10.31, 10.08], [5.64, 6.29, 0.73], [6.02, 10.04, 0.29], [0.22, 9.23, 7.11], [5.72, 2.68, 2.05], [3.72, 2.51, 4.46], [2.79, 4.78, 10.57], [8.49, 8.35, 1.57], [9.4, 4.57, 5.08], [7.81, 4.61, 8.74], [3.97, 4.55, 7.53], [8.32, 1.04, 8.22], [0.61, 0.96, 4.09], [5.64, 10.16, 3.67], [3.11, 8.7, 2.58], [1.15, 5.91, 7.35], [0.84, 2.19, 6.86], [8.45, 4.8, 1.39]], "Zn": [[2.63, 7.72, 9.87], [5.45, 2.46, 9.42], [10.58, 2.9, 9.92], [4.37, 7.64, 6.08], [6.37, 7.02, 3.79], [5.78, 9.04, 8.1], [0.67, 7.0, 1.77], [2.95, 9.99, 5.43], [8.73, 1.27, 1.72], [5.5, 0.91, 6.76], [7.95, 1.54, 4.73], [8.85, 9.39, 4.34], [9.75, 7.08, 9.68], [2.39, 1.71, 1.28], [0.95, 3.94, 2.82], [0.6, 7.57, 4.52]]}}, "density": {"method": "The volume that VASP's r²SCAN+rVV10 gave after the learned potential's quench.", "known_error": "It was 4% from the measured density (root mean square) in 45 oxide glasses and dense films.", "g_per_cm3": 6.47}, "thermal_conductivity": {"method": "Calculated by the harmonic theory of Allen and Feldman, in r²SCAN+rVV10 without spin, by our plane-wave PAW DFT code. That relaxed the cell's atoms again at its volume, to 0.003 eV/Å, and found its force constants by perturbation theory, at 500 eV and Γ. They were interpolated to 4×4×4 wavevectors, with the long-ranged forces of the Born charges. A mode's diffusivity sums its couplings to the others by the heat flux, and we gave that sum's delta function a Gaussian's standard deviation of 1 meV, which is four spacings of the lower half of the modes. The modes have Bose–Einstein statistics, and the structure is frozen at every temperature. Anharmonicity, the long free paths of sound waves, any electrons' heat and a film's interfaces are left out.", "known_error": "It usually reads low, and it failed its check on films. For about 55 bulk oxide glasses at room temperature, it gave a median 0.8 of the measured value, and 0.65 to 1.1 for eight in ten. About a quarter of those were measured as diffusivities, which we multiplied by our own heat capacities. For 19 oxide and nitride films the median was 0.8 too, but that range was 0.5 to 1.6, and it predicted the changes between one laboratory's films no better than assuming none. In–Zn and In–Ga–Zn oxides read 0.45 to 0.75, and no oxide of Hf or Zr could be checked. Other temperatures are nearly unchecked, and the cold values can be much lower still, as Si₃N₄'s was at 100 K.", "at_300_k_w_per_m_k": 0.859, "along_x_y_and_z_at_300_k_w_per_m_k": [0.882, 0.872, 0.822], "by_temperature_w_per_m_k": {"100 K": 0.477, "150 K": 0.63, "200 K": 0.735, "250 K": 0.808, "300 K": 0.859, "400 K": 0.921, "500 K": 0.956, "600 K": 0.976}}, "dielectric_response": {"method": "Perturbation theory in r²SCAN+rVV10 by our DFT code, on a shifted 2×2×2 mesh, with the ions' part from the harmonic modes at Γ. One soft mode can dominate that part in a cell.", "known_error": "These weren't themselves checked against measurements. In 356 oxide cells both constants were a median 2% above those of a method in VASP, whose static constant erred by about 25% against measured oxides. That one was 1.6 to 1.8 times too high for five of nine films with much La or Zr, and only 0.4 to 0.6 of the four highest measured constants, those of Nb₂O₅, SrTa₂O₆, LaLuO₃ and a bismuth borate.", "electronic_dielectric_constant": 4.34, "static_dielectric_constant": 19.1, "mean_born_charges_e": {"O": -2.09, "Sn": 4.06, "Zn": 2.24}}, "notes_on_the_results": {"remarks": ["1 of the 6 melts showed Bragg peaks at first, and ended amorphous only when cooled again, faster."]}, "run_times": ["r²SCAN+rVV10 relaxation, perturbation theory with a field and Allen–Feldman sums in our DFT code (98 atoms): 618 s on 16 vCPUs (AMD EPYC)."]}